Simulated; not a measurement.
{"formula": "Li2PaUN4", "space_group": "I-4m2", "property": "effective masses", "method": {"name": "r²SCAN without spin–orbit coupling or phonons, as the bare bands' conductivity masses, averaged over each edge's carriers at 300 K", "program": "The DFT code and BoltzTraP2 26.3.1"}, "notes": ["A carrier's mass is the harmonic mean over directions.", "The distance to the next band is the least at one k-point, among the states within 0.1 eV of the edge.", "A density-of-states mass is that of one band with both spins which would hold as many carriers.", "The moments are held in their order, which a real crystal may have lost at 300 K. Another order, even of nearly the same energy, can halve or double a heavy mass.", "Values are capped at 50 mₑ. A heavier mass is only rough, and the interpolation's noise can make it far too light.", "In reality an actinide's 5f bands are much changed by spin–orbit coupling and by correlation, which are left out, so the figures for any edge that is made of them are only a rough guide.", "Coordinates of k are in the reciprocal axes of the conventional cell.", "The remaining notes are on the crystal's structure and ground state.", "Few compounds of Pa have been made, so a missing competing phase is likelier than usual.", "A partly filled 5f shell has several states in r²SCAN, and a calculation can end in one that is up to 0.1 eV per atom above the lowest, with another gap and another ranking of the magnetic orders. In our tests against measurement, r²SCAN bound U₂N₃ too strongly, by 0.12 to 0.15 eV per atom, though it had UN's formation energy right.", "The ground state's moments on uranium are the spins alone, without the orbital moments that spin–orbit coupling brings. The real moments on uranium, and their order, may be quite different, or they may vanish.", "r²SCAN puts the filled 5f levels of uranium too high and the empty ones too low, so the real gap may be much wider than r²SCAN's.", "With spin–orbit coupling a gap in r²SCAN is usually too narrow, so it needn't be nearer the real one than the gap without.", "r²SCAN can choose the wrong magnetic order, or give one to a crystal that really has none."], "caution": "Some of these results are doubtful; see the notes after them.", "structure": {"cell": {"a": 4.4, "c": 11.259}, "sites": [["Li", "2a", 0, 0, 0], ["Li", "2c", 0, 0.5, 0.25], ["Pa", "2b", 0, 0, 0.5], ["U", "2d", 0, 0.5, 0.75], ["N", "4e", 0, 0, 0.2897], ["N", "4f", 0, 0.5, 0.5451]], "relaxed_in": "r²SCAN", "starting_structure": "a calculated one from the Alexandria database"}, "values": {"electron_mass_mₑ": 4.4, "electron_masses_by_direction_mₑ": {"in the ab plane": 4.5, "along c": 4.2}, "electron_density_of_states_mass_mₑ": 5.6, "effective_density_of_conduction_states_at_300_K_per_cm3": 3.4e+20, "conduction_bottom_at": "near k = (0.14, 0.14, 0)", "distance_to_the_next_conduction_band_of_its_spin_eV": 0.0, "distance_to_the_conduction_bottom_of_the_other_spin_eV": 0.37, "hole_mass_mₑ": 1.5, "hole_masses_by_direction_mₑ": {"in the ab plane": 0.97, "along c": "over 50"}, "hole_density_of_states_mass_mₑ": 2.3, "effective_density_of_valence_states_at_300_K_per_cm3": 8.6e+19, "valence_top_at": "zone-boundary point k = (0.5, 0.5, 0.5)", "distance_to_the_next_valence_band_of_its_spin_eV": 2.03, "distance_to_the_valence_top_of_the_other_spin_eV": 1.12}, "ground_state": {"method": "r²SCAN", "program": "dft", "energy_above_hull_meV_per_atom": 0, "magnetic_order": "ferromagnetic", "kind_of_order_is_decided_in_this_method": false}, "notes_on_the_results": {"notes": ["Holes, whose edge lies at the zone-boundary point k = (0.5, 0.5, 0.5): 0.97 mₑ in the ab plane and 2600 along c, with a harmonic mean of 1.46. Their density-of-states mass, that of one band with both spins which would hold as many carriers as all their valleys do, is 2.28 mₑ. At the edge's own wavevector, the next band of its spin lies 2.37 eV lower. Among the states within 0.1 eV of the edge, that vertical distance falls to about 2.03 eV. The other spin's edge lies about 1.12 eV lower.", "HSE06 puts the valence top at zone-boundary point k = (0.5, 0.5, 0), so the holes' masses may differ from these.", "The gap of these bands, 0.56 eV, is well under HSE06's, 2.20, so their edges may be other states than the real ones, or have other shapes.", "The remaining notes are on the crystal's structure and ground state.", "The magnetic order is undecided, since the lowest states are too close to rank with confidence.", "The gap depends on the order: in r²SCAN and on the same k-points, another state, with opposed spins and no net moment, has a gap that is 0.32 eV wider."], "on_the_method": {"known_error": "We have no test on magnets or on bands as narrow as its electrons', whose masses depend strongly on the functional, and whose real carriers often hop as small polarons."}}, "run_times": {"this_property": ["r²SCAN single point with band energies, 3 runs (8 atoms, 576 k-points, spin-polarised): from 23 s (bands at 2 k-points) to 49 s (bands at 28 k-points) on 4 vCPUs (Intel Xeon), summing to 1.9 min.", "r²SCAN single point with band energies, 4 runs (8 atoms, 576 k-points, spin-polarised): from 15 s (bands at 221 k-points) to 32 s (bands at 287 k-points) on 16 vCPUs (Intel Xeon), summing to 1.7 min.", "BoltzTraP2, band interpolation and Boltzmann transport (8 atoms, 9 bands, 556 irreducible k-points): 33 s on 4 vCPUs (AMD EPYC).", "Together these used 38 vCPU-minutes."]}}